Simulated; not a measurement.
{"formula": "Ba2CrNbO6", "space_group": "P6_3/mmc", "property": "magnetic ordering temperature, exchange couplings and magnons", "method": {"name": "r²SCAN linear response, with a classical Monte Carlo", "program": "The DFT code and UppASD 6.0.2", "known_error": "On insulators it came within a fifth of the measured ordering temperature for 10 of 16 in our first test, but within a quarter for only 3 of 11 in a second, where it gave 0.5 to 5 times the measured one."}, "notes": ["These values belong to the calculated collinear order, which may well not be the real one, and another order would have others.", "The spins are turned slightly, with all the electrons free to relax, and the energy is mapped on E = −Σ J e·e over pairs of unit vectors, so a positive J favours parallel spins.", "The response is on a k-mesh of 30 points, with 812 empty bands and a smearing of 0.05 eV.", "The response leaves out the U with which the crystal was relaxed.", "The model leaves out anisotropy, which can hold a collinear order against a small gain.", "The Curie–Weiss temperature is much rougher than an ordering temperature, and can have the wrong sign where couplings compete.", "A coupling's neighbours are the number of such pairs that an atom of its first site has, on average.", "With the same couplings, quantum spins S would have mean-field and Curie–Weiss temperatures (S + 1)/S times as large as these classical ones.", "For Cr, Mn, Fe and Ni, r²SCAN's couplings are about 1.1 to 1.7 times too strong (judging by Alaei et al., arXiv:2504.15764). Classical spins order too low, which partly hides that in the temperature.", "The remaining notes are on the crystal's structure and ground state.", "In our tests on oxides, the gap in r²SCAN with a U missed measured ones by 0.5 eV on average, and was about as often too wide as too narrow.", "r²SCAN+U can choose the wrong magnetic order, or give one to a crystal that really has none."], "caution": "Some of these results are doubtful; see the notes after them.", "values": {"neel_temperature_K": null, "mean_field_temperature_K": null, "curie_weiss_temperature_K": -337, "model_keeps_the_order": false, "magnon_bandwidth_meV": null, "mean_spins_with_what_they_induce_μB": {"Cr": 2.89}, "chief_couplings": [{"pair": "Cr–Cr", "distance_Å": 2.52, "neighbours": 1, "spins": "opposed", "J_meV": -73.1}, {"pair": "Cr–Cr", "distance_Å": 5.75, "neighbours": 6, "spins": "67% opposed", "J_meV": -2.0}, {"pair": "Cr–Cr", "distance_Å": 8.98, "neighbours": 6, "spins": "33% opposed", "J_meV": -0.31}]}, "structure": {"cell": {"a": 5.749, "c": 18.842}, "sites": [["Ba", "2a", 0, 0, 0], ["Ba", "2c", "1/3", "2/3", 0.25], ["Ba", "4f", "1/3", "2/3", 0.6409], ["Cr", "4e", 0, 0, 0.183], ["Nb", "4f", "1/3", "2/3", 0.0644], ["O", "6g", 0.5, 0, 0], ["O", "6h", 0.8496, 0.6992, 0.25], ["O", "12k", 0.1696, 0.3392, 0.1212]], "relaxed_in": "r²SCAN+U (U = 1 eV on Cr)", "starting_structure": "a calculated one from the Materials Project"}, "ground_state": {"method": "r²SCAN+U", "program": "dft", "energy_above_hull_meV_per_atom": 0, "magnetic_order": "antiferromagnetic"}, "notes_on_the_results": {"notes": ["In this calculation it is an insulator.", "All of one atom's couplings add up to: Cr +76.5 meV. In such a sum each counts as positive where it favours this order. The model fades them out between 7 and 14 Å, and each sum is of the faded ones, though the chief couplings are given whole. In the model, parallel spins lie 82 meV per spin above this order, with the structure held.", "Cooled in UppASD, the model ends in a spiral or canted state, 1.6 meV per spin below this order. That gain is 4.0% of the cooled state's energy. In that state the Cr–Cr pairs at 5.75 Å that are parallel in this order have a mean cosine of −0.50, and the Cr–Cr pairs at 5.75 Å that are opposed in this order have a mean cosine of −0.50.", "In a classical Monte Carlo (UppASD) the cooled state orders at 25 K, against 309 K in mean field. Since that state isn't the collinear order that was calculated, neither of its temperatures is given as a value."]}, "run_times": {"this_property": ["r²SCAN single point (80 atoms, 16 k-points, spin-polarised, light settings): 30 s on 16 vCPUs (AMD EPYC).", "r²SCAN single point with exchange couplings (80 atoms, 30 k-points, spin-polarised): 27 min on 32 vCPUs (AMD EPYC).", "UppASD, classical Heisenberg Monte Carlo temperature scan with the model's ground state (8 spins and 356 couplings per cell, supercells of some thousands of spins): 47 s on 16 vCPUs (Intel Xeon).", "Together these used 15 vCPU-hours."]}}